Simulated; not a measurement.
{"formula": "WGe2", "space_group": "Pnma", "property": "vacancy", "of": {"defect": "Ge vacancy", "site": ["Ge", "4c", 0.1337, 0.25, 0.4598], "charge": 0}, "method": {"name": "r²SCAN supercell, relaxed in a fixed cell", "program": "dft", "known_error": "In 25 pure metals the vacancy's energy was 0.3 eV from the measured one on average and up to 1.1 eV off; no alloy or metallic compound was checked, and of magnetic compounds only two oxides, whose O vacancies were 0.3 and 0.9 eV too high."}, "notes": ["It is in a supercell of 48 atoms that repeats every 9.4 Å.", "An element's sites are numbered in the order in which the structure lists them.", "The values leave out spin–orbit coupling."], "caution": "Some of these results are doubtful; see the notes after them.", "values": {"formation_energy_with_its_atom_put_in_its_element_eV": 2.24, "the_same_with_no_atom_moved_eV": 2.88, "element_as": "Ge (space group Fd-3m)", "change_of_net_moment_muB": null}, "structure": {"cell": {"a": 6.377, "b": 3.466, "c": 8.539}, "sites": [["W", "4c", 0.2486, 0.25, 0.1706], ["Ge", "4c", 0.0645, 0.25, 0.8685], ["Ge", "4c", 0.1337, 0.25, 0.4598]], "relaxed_in": "r²SCAN", "starting_structure": "a calculated one from the Materials Project"}, "ground_state": {"method": "r²SCAN", "program": "dft", "energy_above_hull_meV_per_atom": 69, "magnetic_order": "none"}, "notes_on_the_results": {"notes": ["Of the sites that DFT relaxed, the cheapest is Ge2.", "Relaxing moves the nearest atoms: 4 Ge by 0.10 to 0.28 Å inwards; 4 W by 0.04 Å outwards on average. The only distance that shortens by 0.4 Å or more, to under 3.6 Å, is Ge–Ge, from 3.47 to 3.05 Å.", "The defect shifts the Fermi level of so small a cell, so the energy can lie 0.5 eV above a lone defect's.", "A learned potential (PET-OMat) gave DFT its first guesses, and found no other low minimum by pushing the atoms around this vacancy. Also relaxed: Ge1, 0.97 eV higher (its largest move is Ge's 0.17 Å). That comparison is only on the relaxation's coarser k-points.", "It came out with a moment of 0.7 μB, which isn't settled, since r²SCAN gives false moments to some non-magnetic metals.", "The crystal lies above a mixture that has elemental Ge, so Ge's chemical potential in it may be above the element's, which would raise the energy by as much.", "The remaining notes are on the crystal's structure and ground state.", "Learned potentials relaxed some other structures of this formula and put them higher, and DFT didn't calculate them, so one may still be lower."]}, "run_times": {"this_property": ["The learned potential PET-OMat, relaxations of a supercell with a vacancy (47 atoms, 2 defect positions): 36 s on 16 vCPUs (AMD EPYC).", "r²SCAN relaxation in a fixed cell, 5 runs (3×3×3 k-mesh): from 52 s (48 atoms, 5 steps) to 2.1 min (47 atoms, spin-polarised, 5 steps) on 16 vCPUs (AMD EPYC), summing to 7.1 min.", "r²SCAN single point, 8 runs: from 17 s (12 atoms, 864 k-points) to 6.8 min (47 atoms, 6×6×6 k-mesh, spin-polarised) on 16 vCPUs (AMD EPYC), summing to 16 min.", "r²SCAN single point (12 atoms, 108 k-points): 9 s on 4 vCPUs (AMD EPYC).", "Together these used 6.4 vCPU-hours.", "Its runs, timed or not, include those on the perfect crystal, but not any shared ones behind its element's energy."]}}